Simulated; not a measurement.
{"what": "The least recoil energy that knocks SiCl off a surface, as in sputtering and in the ion step of plasma atomic layer etching", "surface": "Si₀.₅Ge₀.₅(100)-(2×1), with one H on each dimer atom, then modified (H replaced by Cl: 2 in the cell, or 1.6 per nm²)", "kick": "It's given to the group SiCl, led by its Si, along the outward normal. All its atoms get the same velocity, whereas a real collision usually hits one. Of a recoil of the Si alone, only 44% would be the motion of the group as a whole, so its threshold could be quite different.", "series": "Other records change the material, its ending, the modifier, its coverage, the kicked atoms or the angle.", "method": "Born–Oppenheimer molecular dynamics in plane-wave PAW DFT, with r²SCAN in VASP, a cutoff of 400 eV and no dipole correction. It has a shifted 2×2 mesh, Gaussian smearing of 0.08 eV, whose free energy it follows, and the PAW files Cl, Ge, H and Si.", "search": "The kicked atoms are given one common velocity, and the rest start still, at 0 K. Velocity Verlet moves them on VASP's forces, with no thermostat and a time step that keeps each move under about 0.1 Å. As bonds stretch, the electrons are solved again from spin-polarised starts, and a lower state is taken. A trial near the threshold then goes back to about where that state became the lower. The energy that it still gains is added to the outward motion of the kicked atoms and their ligands. A trial ends once the leading atom has turned back, or has come clear, with whatever it carries, by 2.5 Å more than the covalent radii's sum and at least 4 Å, or by 0.8 Å less once it's over the whole slab and pulled by under 0.2 eV/Å. One that does neither in 1.6 ps or 700 steps, or that nears the slab's next image, counts as not leaving. One that is clear counts as leaving if it has energy to spare. That is its kinetic energy along the normal, less the binding that remains and the numerical drift of the total energy, of which a hot molecule, or one with atoms that weren't kicked, is charged only its rise's share. The binding comes from the slab and the fragment calculated apart, each neutral and as it stands. Kicks are tried until one that takes it off and one that doesn't lie within 6%. That assumes that a stronger kick never does less, which can fail where the atom runs into others or can take them with it. Where that seemed likely, a weaker kick was tried too.", "limits": "This is one site and one direction, and counts only the first flight. What leaves is taken to be neutral, and the electrons stay in their lowest state that was found. Their total spin is free to change, which a real flight may be too quick for, and would then cost more. There are no vibrations, which would spread the threshold, and no spin–orbit coupling, which would lower it for a heavy open-shell atom. It isn't the ion energy at which sputtering begins, since an ion passes on only part of its energy, and that has to be turned outwards.", "check_against_measurements": "Three thresholds in r²SCAN were checked against electron-beam damage. A threshold's largest part is the energy to free an atom, which was checked by 24 elements' cohesive energies, without zero-point or spin–orbit terms. In r²SCAN those are a mean of 0.36 eV (6%) off, and the differences between elements 0.51 eV (25%), of which 94% have the right sign. The three thresholds meet the marks that were set beforehand, and those differences miss theirs, of 20%. Neither check has a surface of this sort, so it's unchecked.", "slab": "Cl₂Ge₂₈H₂₂Si₂₈, over 122 Å². The slab was cut from the bulk crystal, with 7 atomic layers and an H-capped back. The lowest 2 layers and their H are held. Of the surface before its modification: The alloy is one random arrangement, with each layer half Ge and every dimer Si–Ge, whereas Ge gathers at a real face. The modified layer is the lowest, in r²SCAN+rVV10 in our DFT code, of those that learned potentials proposed after 5,221 trial structures. A plasma leaves a layer that is less ordered, and often thicker. Its lattice is r²SCAN+rVV10's, from our DFT code. Its free atoms were relaxed in r²SCAN in VASP, to a largest force of 0.03 eV/Å.", "threshold_in_r²SCAN": {"eV": 7.84, "between_eV": [7.63, 8.05], "found": "as the middle of those two kicks, to within 2.7%", "the_Si_leaves_just_above_it_as": "SiCl", "ratio_to_the_frozen_removal_energy": 1.34}, "the_kicked_atoms": {"about": "In r²SCAN, before the kick. Bonds are judged by distance, up to 1.25 times the covalent radii's sum, but none is counted between a compound's cations, and only one for an H on a non-metal. Bader's charges scatter by about 0.1 e between like atoms, and divide a bond between the host's own atoms unreliably.", "kicked_mass_Da": 63.5, "depth_of_the_Si_under_the_highest_atom_Å": 1.94, "bonds_to_the_rest_Å": {"Si–Ge": [2.39, 2.4, 2.45]}, "bonds_within_the_group_Å": {"Si–Cl": [2.08]}, "Bader_charges_e": {"the_kicked_Si": 0.93, "the_whole_group": 0.17, "mean_of_the_atoms_that_hold_it": {"Ge": -0.12}}, "the_slab's_gap_on_these_k_points_eV": 1.66}, "frozen_removal_energy": {"about": "The energy to take the kicked atoms far away with every atom frozen, theirs and the slab's, as single points on the r²SCAN structure. The slab and the free atoms are each neutral, and each the lowest that a few starting spins led to. The other methods start from r²SCAN's electronic states, and only rVV10 has long-range dispersion. Nothing relaxes, so it's more than a desorption energy.", "eV": {"r²SCAN": 5.85, "r²SCAN+rVV10": 6.07, "PBEsol": 5.81, "RPBE": 4.95, "HSE06": 5.92}, "the_methods": "agree that it costs energy", "spread_eV": 1.12, "spread_%_of_r²SCAN's": 19.2, "moments_in_r²SCAN_μB": {"free SiCl": 1, "the slab that is left": 1.0}}, "trials_in_r²SCAN": [{"kick_eV": 7.63, "outcome": "the Si turned back", "after_fs": 251, "steps_calculated": 116, "highest_rise_of_the_group's_centre_Å": 3.66, "gained_by_changes_of_spin_state_eV": 0.05, "drift_of_the_total_energy_%_of_the_kick": 1.0}, {"kick_eV": 8.05, "outcome": "SiCl leaves", "after_fs": 204, "steps_calculated": 95, "highest_rise_of_the_group's_centre_Å": 4.45, "kinetic_energy_along_the_normal_eV": 0.36, "binding_that_remains_eV": 0.13, "spare_eV": 0.2, "gained_by_changes_of_spin_state_eV": 0.04, "drift_of_the_total_energy_%_of_the_kick": 0.6}, {"kick_eV": 8.493, "outcome": "SiCl leaves", "after_fs": 150, "steps_calculated": 71, "highest_rise_of_the_group's_centre_Å": 4.19, "kinetic_energy_along_the_normal_eV": 1.07, "binding_that_remains_eV": 0.16, "spare_eV": 0.89, "gained_by_changes_of_spin_state_eV": 0.04, "drift_of_the_total_energy_%_of_the_kick": 0.5}], "the_slowest_flight_that_left": {"about": "In r²SCAN, after the kick of 8.05 eV. The rise, the kinetic energy and the pull are along the normal, for the centre of mass of the kicked atoms with any ligands that hung on them, less any that have broken away. Their moment is that within the PAW spheres, which hold only part of it.", "columns": ["fs", "rise_Å", "kinetic_energy_eV", "the_cell's_potential_energy_eV", "pull_back_eV_per_Å", "moment_μB"], "rows": [[10.32, 0.5, 7.15, 0.87, 3.2, 0.0], [23.74, 1.07, 4.93, 2.8, 4.17, 0.0], [36.57, 1.52, 3.34, 4.24, 2.44, 0.0], [54.17, 2.03, 2.32, 5.18, 1.67, 0.1], [73.97, 2.51, 1.64, 5.5, 1.23, 0.0], [98.17, 3.01, 1.13, 5.83, 0.85, 0.0], [128.97, 3.52, 0.75, 6.37, 0.67, 0.2], [166.37, 4.03, 0.49, 6.5, 0.4, 0.23]], "hardest_pull_eV_per_Å": 4.18, "at_a_rise_of_Å": 1.0, "as_SiCl_comes_clear": {"angle_from_the_normal_deg": 47, "kinetic_energy_of_its_sideways_motion_eV": 0.4, "kinetic_energy_of_its_rotation_and_vibration_eV": 0.03, "kinetic_energy_of_the_slab_eV": 0.62, "largest_move_of_an_atom_of_the_slab_Å": 1.12}}, "tests_of_the_method": {"The frozen removal energy in r²SCAN on a Γ-centred 3×3 mesh": {"eV": 5.85, "difference_eV": -0.01, "difference_%": -0.1}}, "structure": {"about": "In Å, with atoms counted from 0.", "cell": [[11.067, 0.0, 0.0], [0.0, 11.067, 0.0], [0.0, 0.0, 25.0]], "symbols": ["Si", "Si", "Ge", "Si", "Ge", "Si", "Ge", "Ge", "Ge", "Si", "Ge", "Si", "Si", "Si", "Ge", "Ge", "H", "H", "H", "H", "H", "H", "H", "H", "H", "H", "H", "H", "H", "H", "H", "H", "Si", "Ge", "Ge", "Si", "Ge", "Si", "Si", "Ge", "Si", "Ge", "Si", "Ge", "Si", "Ge", "Ge", "Si", "Ge", "Si", "Si", "Ge", "Si", "Ge", "Ge", "Si", "Ge", "Si", "Si", "Ge", "Ge", "Ge", "Si", "Si", "Si", "Ge", "Si", "Ge", "Si", "Ge", "Si", "Ge", "H", "H", "H", "H", "Cl", "H", "Cl", "H"], "positions": [[8.3, 5.533, 2.959], [0.0, 8.3, 2.959], [8.3, 0.0, 2.959], [0.0, 2.767, 2.959], [2.767, 5.533, 2.959], [5.533, 8.3, 2.959], [2.767, 0.0, 2.959], [5.533, 2.767, 2.959], [9.683, 4.15, 4.343], [1.383, 6.917, 4.343], [9.683, 9.683, 4.343], [1.383, 1.383, 4.343], [4.15, 4.15, 4.343], [6.917, 6.917, 4.343], [4.15, 9.683, 4.343], [6.917, 1.383, 4.343], [7.483, 4.721, 2.046], [9.133, 6.326, 2.044], [0.831, 9.102, 2.049], [10.237, 7.505, 2.044], [7.467, 10.225, 2.018], [9.121, 0.841, 2.006], [10.257, 1.954, 2.036], [0.807, 3.582, 2.037], [3.584, 6.371, 2.0], [1.93, 4.685, 2.029], [6.342, 9.119, 2.042], [4.724, 7.488, 2.036], [1.928, 10.234, 2.017], [3.598, 0.842, 2.015], [6.372, 3.599, 2.017], [4.704, 1.916, 2.021], [0.052, 5.513, 5.704], [2.754, 8.277, 5.748], [11.07, 0.041, 5.765], [2.72, 2.81, 5.67], [5.537, 5.531, 5.727], [8.26, 8.299, 5.689], [5.549, 11.047, 5.722], [8.335, 2.739, 5.791], [1.366, 4.125, 7.135], [4.164, 6.916, 7.23], [1.401, 9.702, 7.073], [4.113, 1.39, 6.988], [6.939, 4.162, 7.074], [9.665, 6.897, 6.994], [6.909, 9.662, 7.178], [9.721, 1.397, 7.234], [2.729, 5.488, 8.624], [5.536, 8.303, 8.656], [2.769, 11.065, 8.373], [5.527, 2.779, 8.38], [8.277, 5.548, 8.376], [11.043, 8.329, 8.379], [8.343, 11.063, 8.646], [0.038, 2.762, 8.586], [4.224, 4.081, 9.974], [6.987, 6.841, 9.866], [4.077, 9.77, 9.85], [6.836, 1.446, 9.949], [9.63, 4.228, 9.869], [1.294, 6.992, 9.94], [9.777, 9.615, 9.936], [1.455, 1.289, 9.839], [6.067, 5.084, 11.144], [8.791, 7.792, 11.147], [4.99, 0.46, 11.111], [7.776, 3.327, 11.196], [10.523, 6.055, 11.14], [2.265, 8.88, 11.152], [0.508, 10.596, 11.091], [3.249, 2.184, 11.171], [8.194, 2.973, 12.639], [2.843, 2.5, 12.625], [2.674, 8.529, 12.597], [0.164, 11.015, 12.479], [5.501, -0.144, 13.034], [8.387, 8.139, 12.593], [11.009, 5.495, 13.081], [5.72, 5.503, 12.531]], "held_atoms": [0, 1, 2, 3, 4, 5, 6, 7, 8, 9, 10, 11, 12, 13, 14, 15, 16, 17, 18, 19, 20, 21, 22, 23, 24, 25, 26, 27, 28, 29, 30, 31], "kicked_atoms": [68, 78], "direction_of_the_kick": [0, 0, 1], "moves_of_over_0.2_Å_by_the_end_of_the_trial_at_8.05_eV": {"Si 52": [0.07, 0.13, 0.27], "Ge 53": [-0.08, -0.11, 0.26], "Ge 54": [0.06, -0.1, 0.17], "Si 57": [0.07, 0.09, 0.33], "Si 58": [-0.07, -0.11, 0.16], "Ge 60": [0.4, 0.26, 0.13], "Ge 61": [-0.3, -0.46, 0.2], "Si 62": [-0.04, -0.09, 0.33], "Ge 65": [-0.25, 0.29, 0.67], "Ge 67": [0.24, 0.15, 0.07], "Si 68": [-0.08, 0.26, 4.39], "Ge 69": [-0.22, -0.28, 0.1], "H 74": [-0.19, -0.16, 0.13], "H 77": [-0.75, 0.82, 0.16], "Cl 78": [-1.45, 1.55, 4.49], "H 79": [-0.02, -0.17, 0.14]}}, "run_times": ["r²SCAN relaxation in VASP (80 atoms): 366 s on 32 vCPUs (AMD EPYC).", "single point in VASP (r²SCAN), 6 runs (78 to 80 atoms): 77 to 528 s each on 32 vCPUs (AMD EPYC, Intel Xeon).", "single points of a free atom or molecule in VASP, in several spin states (r²SCAN), 3 runs (2 atoms): 29 to 40 s each on 16 vCPUs (AMD EPYC, Intel Xeon).", "a leg of a r²SCAN trajectory in VASP, 7 runs (80 atoms): 1,120 to 4,728 s each on 32 vCPUs (AMD EPYC, Intel Xeon).", "single points in VASP (r²SCAN, r²SCAN+rVV10, PBEsol, RPBE), 2 runs (78 to 80 atoms): 177 to 465 s each on 32 vCPUs (AMD EPYC).", "single points of a free atom or molecule in VASP, in several spin states (r²SCAN, r²SCAN+rVV10, PBEsol, RPBE) (2 atoms): 60 s on 16 vCPUs (AMD EPYC).", "r²SCAN single point in VASP, with Bader's charges by critic2 (80 atoms): 122 s on 32 vCPUs (AMD EPYC).", "single points in VASP (r²SCAN, HSE06), 2 runs (78 to 80 atoms): 838 to 1,981 s each on 32 vCPUs (AMD EPYC, Intel Xeon).", "single points of a free atom or molecule in VASP, in several spin states (r²SCAN, HSE06) (2 atoms): 73 s on 16 vCPUs (Intel Xeon)."]}